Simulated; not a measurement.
{"formula": "Sr2MgWO6", "space_group": "I4/m", "property": "band gap under pressure", "method": {"name": "r²SCAN, from cells of slightly less and more volume with the shape and atoms relaxed, at 0 K", "program": "dft", "known_error": "In our tests of r²SCAN on nine mostly stiff crystals without moments, the gap's dE/d ln V was on average 1.0 eV from the measured one and its dE/dP 7 meV per GPa, though a soft crystal's error per GPa can be many times that."}, "notes": ["The slopes leave out spin–orbit coupling, which can change them.", "The remaining notes are on the crystal's structure and ground state.", "In a wide-gap oxide of Ti, V, Nb, Ta, Mo or W, the gap in r²SCAN is typically 0 to 15% below the measured edge of absorption, by our tests."], "caution": "Some of these results are doubtful; see the notes after them.", "structure": {"cell": {"a": 5.57, "c": 7.971}, "sites": [["Sr", "4d", 0, 0.5, 0.25], ["Mg", "2a", 0, 0, 0], ["W", "2b", 0, 0, 0.5], ["O", "4e", 0, 0, 0.259], ["O", "8h", 0.2237, 0.2946, 0]], "relaxed_in": "r²SCAN", "starting_structure": "a calculated one from the Materials Project"}, "values": {"gap_slope_with_pressure_meV_per_GPa": 10.9, "gap_slope_with_log_volume_eV": -1.57, "least_direct_gap_slope_with_log_volume_eV": -1.57, "hydrostatic_bulk_modulus_GPa": 144}, "ground_state": {"method": "r²SCAN", "program": "dft", "energy_above_hull_meV_per_atom": 0, "band_gap_eV": 3.45, "band_gap_with_spin_orbit_eV": 3.43, "magnetic_order": "none"}, "notes_on_the_results": {"notes": ["With 2% less and more volume (steps of 0.02 in ln V), and the shape and atoms relaxed, the pressure changes by +3.02 and −2.75 GPa, which is a bulk modulus of 144 GPa. Each 1% of volume changes a by 0.35% and c by 0.30%.", "The r²SCAN gap changes by +32 meV when squeezed and by −31 meV when stretched, so dE/d ln V is −1.57 eV and dE/dP is 10.9 meV per GPa.", "The least direct gap changes by +32 meV when squeezed and by −31 meV when stretched, so its dE/d ln V is −1.57 eV and its dE/dP is 10.9 meV per GPa.", "Its elastic constants didn't settle whether the structure is mechanically stable, and these results are for it with its symmetry kept."]}, "run_times": {"this_property": ["r²SCAN relaxation in a fixed cell, 5 runs (10 atoms, 300 k-points): from 6 s (2 steps) to 19 s (5 steps) on 16 vCPUs (AMD EPYC), summing to 56 s.", "r²SCAN single point with band energies, 3 runs (10 atoms, 4×4×4 k-mesh): from 6 s (bands at 38 k-points) to 6 s (bands at 45 k-points) on 4 vCPUs (AMD EPYC), summing to 18 s.", "Together these used 16 vCPU-minutes."]}}